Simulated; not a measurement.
{"material": "amorphous SiO₂/largely crystalline HfO₂ with an oxide layer of Sn, at 3.6×10¹⁴ cations/cm²", "family": "thinner and thicker dipole layers between amorphous silica and largely crystalline hafnia", "design": {"dopant": "Sn", "codopant": null, "share": 50, "cations": 4}, "added_cations_1e14_per_cm2": {"Sn": 3.63}, "method": "Learned potentials made this structure. NEP89 quenched the two films, and PET-MAD relaxed them, and then, with every mass set to 25 u, melted the middle of the stack at 5000 K, held it at 3200 K for 4.5 ps, cooled it to 1400 K in 9 ps and then to 100 K, and relaxed it. r²SCAN at 500 eV (PAW, Γ point, dipole correction) then relaxed it for up to 12 steps, towards 0.12 eV/Å. Atoms tagged 0 stayed where the potentials put them, and those tagged 2 moved as one body. The undoped stacks' and crystalline oxides' values were calculated beforehand in the DFT code, with the same PAW files. A threshold shift is the vacuum step of a blank, which is the same stack with a layer of HfO₂, less this stack's. The blank's layer has as many cations as this one. What HSE06 adds to the blank is taken from a blank with eight. No cell was tested for whether bonds still join the silica to the hafnia.", "check_against_measurements": "At this dose the method failed its check. With La, Al and Y, mean shifts from the blank were 0.165 V off, where predicting no shift gives 0.166, though the three came out in the measured order. From the stack with no layer, which wasn't the check's zero, they were 0.05 V off. The measured values were interpolated or scaled from other doses, and the other elements and quantities are unchecked at this one. No measured shift was compared for Sn.", "limits": "There is no silicon channel, gate metal or fixed charge, and the layer was put at the interface by hand. The potentials have no explicit long-range electrostatics. PET-MAD's energies favour large dipoles more than r²SCAN's do, so it probably exaggerates differences between layers. The slab's free faces can set its gap. The melt's height is fixed by an assumed volume for each oxide, which the added thickness mostly repeats.", "note": "This is one small glass. Its step scatters from glass to glass by 0.6 to 1.2 V, depending on the layer, so only the mean of many is a prediction. A state's shares are as the DFT code divides it among the atoms, and another division would give other shares.", "zero_of_the_shifts": "The blank only adds HfO₂ to HfO₂, which should shift nothing, yet its vacuum step lies 0.21 ± 0.05 V from that of the stack with no layer, for an unknown cause. So the zero of these shifts is unsure by about that much, and those from the blank were mostly more negative than the measured ones. This layer's mean shift is negative from the blank and positive from the stack with no layer, so the calculation doesn't show which way it moves a threshold.", "threshold_shift_of_all_cells_V": {"mean": -0.082, "standard_error": 0.066, "cells": 118, "mean_from_the_stack_with_no_layer": 0.111}, "r2SCAN": {"vacuum_step_hafnia_less_silica_eV": -0.817, "slab_gap_eV": 2.907, "highest_filled_state_shares": {"O": 0.96, "Si": 0.0, "Hf": 0.04, "Sn": 0.0}, "lowest_empty_state_shares": {"O": 0.55, "Si": 0.06, "Hf": 0.05, "Sn": 0.35}, "threshold_shift_V": -0.796, "largest_force_left_eV_per_angstrom": 0.046, "dopants": {"Sn": {"effective_coordination_number": 4.33, "oxygen_bond_angstrom": 2.0, "share_of_its_oxygens_on_Si": 0.31, "share_of_its_oxygens_on_Hf": 0.69}}, "Si_O_Si_bridges": 43, "oxygens_on_one_Si": 10, "O_O_bonds": 0}, "structure_from_the_learned_potentials": {"cell_angstrom": [10.5, 10.5, 28.0], "elements": "O O O O O O Si O O O O Si O Si O O O O O O Si Si O O O Si O O Si Si O O Si O O O Si Si O O O Si O Si O Si O O O O O Si Si Si O O Si Si O Si O Si O Si O O O Si O O O Si O Hf Hf O O Hf O Hf Hf O O Hf O O Hf O O O O O Hf Hf Hf O O O O O O Hf O Hf O O O Hf O Hf O Hf Hf Hf O O Hf O O O O O O Hf O O O O O O O O Hf O O O Hf Hf O O Hf Hf O O O O O O O O O Sn Sn O Sn Sn", "tags": "011100101001001010101011100101000010110010110100011001110010010011011101122211221122222221111111222122221222111221111121211112221121122121222111111111111111", "positions_angstrom": [[5.513, 0.102, 5.572], [9.861, 0.53, 9.866], [0.009, 6.461, 12.529], [6.25, 7.184, 10.363], [1.048, 9.253, 6.336], [4.401, 6.578, 8.46], [4.364, 3.556, 9.718], [0.268, 1.223, 5.531], [2.324, 2.412, 14.205], [9.171, 1.807, 7.517], [7.974, 6.078, 5.403], [3.961, 2.749, 14.34], [6.774, 4.021, 6.381], [9.333, 6.546, 8.144], [7.791, 2.685, 9.998], [2.059, 8.61, 8.649], [9.754, 8.794, 11.374], [5.366, 3.629, 8.463], [9.279, 6.145, 9.749], [2.837, 3.448, 9.022], [5.083, 7.723, 9.407], [8.251, 4.642, 6.181], [7.214, 4.957, 11.461], [7.868, 7.273, 12.47], [4.37, 3.903, 13.294], [6.03, 10.327, 8.586], [4.247, 4.987, 6.418], [6.496, 0.349, 10.042], [10.263, 1.562, 8.669], [2.406, 8.692, 10.197], [8.074, 7.434, 7.59], [4.642, 2.486, 6.164], [9.298, 1.867, 5.897], [9.106, 3.44, 5.459], [10.351, 0.536, 12.462], [2.879, 0.58, 6.071], [6.606, 1.838, 10.743], [1.383, 6.103, 11.68], [4.71, 0.629, 8.045], [7.489, 8.835, 5.476], [3.791, 5.609, 17.675], [4.408, 0.924, 6.455], [1.789, 7.435, 10.946], [0.03, 10.202, 11.093], [7.22, 0.104, 7.532], [4.128, 5.168, 12.351], [5.75, 8.758, 8.349], [9.016, 5.047, 7.57], [2.831, 7.26, 6.515], [1.804, 2.552, 11.37], [1.628, 9.966, 10.824], [1.318, 0.357, 6.451], [1.547, 7.996, 7.242], [1.573, 3.474, 10.076], [4.189, 4.807, 10.757], [1.155, 4.974, 10.545], [7.268, 7.373, 6.156], [4.265, 6.544, 6.838], [6.976, 1.73, 12.318], [5.257, 3.793, 6.85], [1.049, 0.831, 7.988], [6.664, 6.432, 11.738], [5.643, 7.14, 6.196], [7.098, 10.354, 5.92], [5.072, 2.409, 10.617], [4.016, 8.579, 10.314], [0.276, 7.023, 7.524], [6.577, 1.475, 13.87], [2.586, 5.641, 12.658], [0.164, 3.026, 9.315], [8.124, 0.929, 5.259], [9.415, 7.708, 12.522], [10.186, 1.665, 14.818], [0.428, 1.889, 22.31], [0.429, 7.144, 22.309], [5.681, 3.042, 22.732], [3.126, 0.612, 16.546], [3.293, 3.704, 17.749], [9.182, 8.294, 22.733], [9.18, 9.729, 21.205], [0.615, 2.54, 18.836], [9.146, 9.799, 19.133], [2.174, 8.292, 22.735], [7.428, 7.145, 22.314], [7.428, 0.64, 20.724], [3.928, 0.64, 20.722], [2.179, 4.478, 21.212], [5.679, 8.293, 22.741], [9.179, 5.851, 22.682], [5.843, 0.562, 16.966], [3.899, 8.761, 17.387], [10.404, 8.815, 16.549], [3.997, 0.53, 18.446], [0.448, 9.225, 18.448], [6.42, 2.926, 16.89], [6.971, 7.806, 16.498], [7.432, 3.366, 20.917], [3.929, 5.891, 20.727], [0.432, 5.882, 20.729], [7.028, 2.544, 14.99], [0.43, 3.357, 20.92], [3.928, 7.142, 22.313], [5.676, 0.602, 22.679], [2.178, 9.727, 21.204], [4.919, 1.472, 13.98], [0.429, 8.606, 20.91], [2.182, 5.849, 22.683], [5.68, 4.482, 21.208], [7.349, 0.015, 14.225], [1.424, 1.512, 15.959], [1.862, 4.47, 19.118], [5.678, 9.73, 21.21], [9.182, 4.48, 21.211], [7.222, 6.604, 18.024], [1.289, 10.163, 14.981], [1.369, 3.248, 16.977], [9.547, 10.238, 15.111], [4.206, 3.257, 15.871], [2.177, 3.039, 22.74], [4.773, 9.174, 14.634], [3.929, 3.365, 20.923], [5.286, 6.283, 12.616], [1.508, 7.407, 18.495], [3.751, 7.241, 18.699], [9.694, 4.097, 18.984], [9.178, 0.599, 22.677], [3.93, 8.613, 20.924], [0.428, 0.633, 20.726], [5.677, 10.071, 19.18], [0.036, 5.722, 16.4], [7.428, 5.892, 20.729], [2.3, 7.5, 14.942], [7.465, 0.312, 18.469], [9.179, 3.041, 22.737], [5.677, 5.851, 22.682], [5.676, 7.198, 19.041], [7.429, 1.896, 22.306], [0.19, 5.784, 18.434], [7.428, 8.614, 20.923], [2.177, 0.597, 22.676], [3.928, 1.892, 22.308], [0.532, 2.322, 12.926], [7.791, 2.151, 18.086], [4.899, 2.554, 18.28], [6.827, 4.789, 17.362], [9.676, 8.325, 14.053], [2.538, 2.027, 18.909], [2.251, 9.869, 19.117], [8.252, 10.237, 16.582], [9.13, 6.976, 18.591], [9.805, 3.583, 12.138], [3.074, 9.234, 15.584], [6.339, 9.512, 15.769], [0.355, 0.84, 17.616], [0.442, 7.287, 15.389], [8.824, 4.293, 10.563]]}, "structure_after_r2SCAN": {"cell_angstrom": [10.5, 10.5, 28.0], "elements": "O O O O O O Si O O O O Si O Si O O O O O O Si Si O O O Si O O Si Si O O Si O O O Si Si O O O Si O Si O Si O O O O O Si Si Si O O Si Si O Si O Si O Si O O O Si O O O Si O Hf Hf O O Hf O Hf Hf O O Hf O O Hf O O O O O Hf Hf Hf O O O O O O Hf O Hf O O O Hf O Hf O Hf Hf Hf O O Hf O O O O O O Hf O O O O O O O O Hf O O O Hf Hf O O Hf Hf O O O O O O O O O Sn Sn O Sn Sn", "tags": "011100101001001010101011100101000010110010110100011001110010010011011101122211221122222221111111222122221222111221111121211112221121122121222111111111111111", "positions_angstrom": [[5.513, 0.102, 5.572], [9.84, 0.548, 9.862], [-0.019, 6.46, 12.466], [6.25, 7.184, 10.336], [1.048, 9.253, 6.336], [4.401, 6.578, 8.46], [4.352, 3.579, 9.71], [0.268, 1.223, 5.531], [2.357, 2.485, 14.09], [9.171, 1.807, 7.517], [7.974, 6.078, 5.403], [3.99, 2.801, 14.234], [6.774, 4.021, 6.381], [9.333, 6.546, 8.144], [7.75, 2.747, 9.904], [2.059, 8.61, 8.649], [9.746, 8.795, 11.291], [5.366, 3.629, 8.463], [9.272, 6.149, 9.744], [2.837, 3.448, 9.022], [5.074, 7.73, 9.404], [8.251, 4.642, 6.181], [7.2, 4.982, 11.475], [7.852, 7.313, 12.434], [4.424, 3.936, 13.184], [6.03, 10.327, 8.586], [4.247, 4.987, 6.418], [6.496, 0.376, 10.028], [10.263, 1.562, 8.669], [2.404, 8.711, 10.198], [8.074, 7.434, 7.59], [4.642, 2.486, 6.164], [9.298, 1.867, 5.897], [9.106, 3.44, 5.459], [10.315, 0.551, 12.446], [2.879, 0.58, 6.071], [6.594, 1.885, 10.684], [1.372, 6.108, 11.644], [4.71, 0.629, 8.045], [7.489, 8.835, 5.476], [3.836, 5.726, 17.54], [4.408, 0.924, 6.455], [1.787, 7.452, 10.94], [0.016, 10.213, 11.079], [7.22, 0.104, 7.532], [4.123, 5.219, 12.302], [5.75, 8.758, 8.349], [9.016, 5.047, 7.57], [2.831, 7.26, 6.515], [1.787, 2.526, 11.313], [1.615, 9.984, 10.815], [1.318, 0.357, 6.451], [1.547, 7.996, 7.242], [1.56, 3.478, 10.046], [4.198, 4.862, 10.708], [1.17, 4.989, 10.497], [7.268, 7.373, 6.156], [4.265, 6.544, 6.838], [7.024, 1.832, 12.236], [5.257, 3.793, 6.85], [1.049, 0.831, 7.988], [6.646, 6.461, 11.728], [5.643, 7.14, 6.196], [7.098, 10.354, 5.92], [5.048, 2.427, 10.606], [4.014, 8.591, 10.311], [0.276, 7.023, 7.524], [6.611, 1.56, 13.777], [2.57, 5.641, 12.624], [0.161, 3.036, 9.275], [8.124, 0.929, 5.259], [9.404, 7.721, 12.45], [10.22, 1.753, 14.746], [0.478, 2.033, 22.124], [0.479, 7.288, 22.122], [5.731, 3.186, 22.546], [3.188, 0.716, 16.369], [3.338, 3.824, 17.6], [9.232, 8.437, 22.547], [9.23, 9.873, 21.018], [0.645, 2.652, 18.694], [9.196, 9.924, 18.96], [2.224, 8.435, 22.548], [7.478, 7.289, 22.127], [7.478, 0.784, 20.538], [3.978, 0.783, 20.536], [2.229, 4.622, 21.025], [5.729, 8.437, 22.555], [9.229, 5.995, 22.496], [5.895, 0.682, 16.785], [3.975, 8.864, 17.159], [10.483, 8.924, 16.386], [4.053, 0.655, 18.272], [0.493, 9.316, 18.299], [6.474, 3.046, 16.756], [7.024, 7.885, 16.358], [7.482, 3.51, 20.731], [3.979, 6.035, 20.54], [0.482, 6.026, 20.543], [7.069, 2.66, 14.858], [0.48, 3.5, 20.733], [3.978, 7.286, 22.127], [5.726, 0.746, 22.492], [2.228, 9.87, 21.017], [4.955, 1.526, 13.885], [0.479, 8.75, 20.724], [2.232, 5.993, 22.497], [5.73, 4.626, 21.021], [7.389, 0.109, 14.102], [1.465, 1.602, 15.87], [1.893, 4.582, 18.944], [5.728, 9.874, 21.023], [9.232, 4.624, 21.024], [7.291, 6.713, 17.913], [1.352, 10.281, 14.791], [1.413, 3.363, 16.821], [9.59, 10.318, 14.956], [4.246, 3.351, 15.742], [2.227, 3.182, 22.554], [4.844, 9.25, 14.446], [3.979, 3.508, 20.736], [5.259, 6.348, 12.586], [1.571, 7.505, 18.294], [3.808, 7.384, 18.513], [9.732, 4.222, 18.809], [9.228, 0.743, 22.491], [3.98, 8.757, 20.738], [0.478, 0.776, 20.539], [5.722, 10.185, 18.994], [0.08, 5.807, 16.213], [7.478, 6.036, 20.543], [2.344, 7.62, 14.753], [7.52, 0.411, 18.292], [9.229, 3.185, 22.55], [5.727, 5.995, 22.495], [5.729, 7.338, 18.872], [7.479, 2.039, 22.12], [0.253, 5.891, 18.254], [7.478, 8.757, 20.736], [2.227, 0.741, 22.489], [3.978, 2.035, 22.121], [0.536, 2.349, 12.881], [7.859, 2.248, 17.907], [4.952, 2.67, 18.136], [6.854, 4.903, 17.267], [9.7, 8.382, 13.942], [2.574, 2.145, 18.733], [2.318, 9.963, 18.928], [8.306, 10.295, 16.434], [9.222, 7.116, 18.422], [9.82, 3.611, 12.069], [3.134, 9.353, 15.37], [6.372, 9.586, 15.636], [0.407, 0.924, 17.489], [0.51, 7.384, 15.25], [8.783, 4.317, 10.542]]}, "run_times": ["melt and quench of 2 cells with the learned potential PET-MAD, 64 runs (156 atoms): 2,024 to 5,084 s each on 4 vCPUs (AMD EPYC, Intel Xeon).", "r²SCAN relaxation, 128 runs (156 atoms): 91 to 918 s each on 16 vCPUs (AMD EPYC, Intel Xeon).", "HSE06 single point, 4 runs (156 atoms): 401 to 711 s each on 16 vCPUs (AMD EPYC, Intel Xeon)."]}